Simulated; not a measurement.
{"formula": "La5Ni5Zn2", "space_group": "C2/m", "property": "optical response and colour of a metal", "method": {"name": "r²SCAN", "program": "dft", "known_error": "In our tests on 21 metals, its reflectance near 633 nm missed the measured one by 4 percentage points in the median, but by 19 to 28 in copper, TiN and AuAl₂, and in an earlier test by 38 in VN."}, "notes": ["The spectrum is that of independent particles, without local fields or spin–orbit coupling. The free electrons' damping isn't calculated, but taken as 0.1 eV. The transitions between bands are smeared by 0.1 eV, and their lifetimes, which would smooth peaks and dips, are left out.", "A reflectance is a flat surface's at normal incidence, and the colour is that of its mirror reflection in daylight. They and ε are means over polarisations. The film is free-standing and has that mean ε, and the sunlight is AM1.5G. The sphere is far smaller than the wavelength, and a value for a range is a mean over photon energy.", "r²SCAN misplaces the f levels of La, so the transitions from or to them are unreliable.", "The lowest plasmon is taken as the first energy at which ε₁ rises through zero with an ε₂ under 2, or under 5 if that zero is sharp. The strongest peak of energy loss can lie far higher. Over 8 eV ε₁ often grazes zero, so the plasmon can be many eV wide, and another zero could have counted. Its energy hasn't been tested against measurement."], "structure": {"cell": {"a": 14.381, "b": 3.857, "c": 11.461, "beta": 124.78}, "sites": [["La", "2a", 0, 0, 0], ["La", "4i", 0.1009, 0, 0.4308], ["La", "4i", 0.1816, 0, 0.8259], ["Ni", "2d", 0, 0.5, 0.5], ["Ni", "4i", 0.2887, 0, 0.3367], ["Ni", "4i", 0.4429, 0, 0.13], ["Zn", "4i", 0.3458, 0, 0.7374]], "relaxed_in": "r²SCAN", "starting_structure": "a calculated one from the Alexandria database"}, "values": {"unscreened_plasma_energy_of_free_electrons_eV": 2.5, "least_unscreened_plasma_energy_over_polarisations_eV": 1.98, "polarisation_of_plasmon_and_onset": "in the direction in which the crystal conducts best", "lowest_plasmon_eV": 11.8, "interband_onset_eV": null, "reflectance_percent": {"450 nm": 57, "550 nm": 55, "633 nm": 55, "650 nm": 55}, "permittivity_at_633_nm": {"ε1": 0.26, "ε2": 22}, "interband_ε2": {"0.5 eV": 87, "0.75 eV": 48, "1 eV": 33, "1.25 eV": 26, "1.5 eV": 26, "2 eV": 22, "3 eV": 15, "5 eV": 5.5}, "colour_CIELAB": {"L*": 79, "a*": 0, "b*": -1, "C*": 1}, "sunlight_absorbed_by_an_opaque_piece_percent": 41, "daylight_through_a_10_nm_film_percent": 21, "width_of_hyperbolic_range_eV": 0.0, "absorption_of_a_small_sphere_in_water_um2_per_um3": {"400 to 700 nm": 14, "700 to 1350 nm": 5.2}, "mean_interband_ε2_from_800_to_2500_nm": 39}, "ground_state": {"method": "r²SCAN", "program": "dft", "energy_above_hull_meV_per_atom": 51, "magnetic_order": "none"}, "notes_on_the_results": {"notes": ["The free electrons' plasma energy is 2.50 eV (3.0 along b, 2.4 at 27° from a and 2.0 at 62° from c). The plasmon is given for light polarised in the direction in which the crystal conducts best. That polarisation's ε₁ first rises through zero at 1.27 eV, but with an ε₂ of 27 that is too damped to count as a plasmon. The lowest zero that is sharp, or has little loss, is the plasmon at 11.80 eV.", "For light polarised in the direction in which the crystal conducts best, the ε₂ of the transitions between bands is already over 1 at 0.3 eV, the lowest energy that is looked at, so no onset is given. A clear window, in which it stays under 1 just above the plasmon, is looked for only where the plasmon lies under 5 eV.", "At 633 nm, by axis, ε is −4.0 + 22i at 20° from c, 1.4 + 25i along b and 3.3 + 19i at 55° from a. Depending on the polarisation, the reflectance runs from 51 to 59%, a contrast of 8 points.", "The absorption of a small sphere of it in water has no strong, clear peak between 0.5 and 5 eV, but rises to 94 μm² per μm³ by 5 eV. The sphere's plasmon needs ε₁ near −3.5 and a small ε₂.", "From 0.93 eV to 2.56 eV, ε₁ is negative for one polarisation and positive for another. But to count as hyperbolic it has to be larger in size than ε₂ in both, and no such range is 0.05 eV wide. Within that stretch it comes nearest at 1.21 eV, where ε is −7.3 + 32i at 20° from a and 5.0 + 21i at 55° from c."]}, "run_times": {"this_property": ["r²SCAN single point with independent-particle optics (12 atoms, 240 k-points, 245 bands, k·p interpolation between the k-points): 99 s on 16 vCPUs (AMD EPYC)."]}}